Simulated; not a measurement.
{"formula": "Hf3Fe2Co", "space_group": "P4/mmm", "property": "magnetic ground state among collinear orders", "method": {"name": "r²SCAN", "program": "dft", "known_error": "On metals of V to Ni other than oxides and halides in our tests, it told rightly whether a magnet has a net moment or is an antiferromagnet in 82 of 96, made strong magnets' net moments 14% too large on average, and gave moments to 13 of 22 that have no magnetic order. Its competing phases and elements may have used any of our builds. Put on one zero, their energies agreed within 0.13 meV per atom in nine of ten, but about one magnetic run in fifty ended in another state."}, "notes": ["The moments are spins alone, and a site's is that within a sphere whose radius is about 0.4 of its atom's shortest bond.", "The values with spin–orbit coupling rest on a further run, with no atom moved and the spins started along c. All the others leave it out.", "r²SCAN puts the magnetic metals Cr, Fe and Co too low in energy beside many of their compounds, so one that has been made can seem unstable, most of all where that element is among its competing phases.", "Plain r²SCAN's moments in the antiferromagnetic metals that we tested were about right where the measured ones are large, but 1 to 2 μB too high where those are about 2 μB or less. Plain r²SCAN also gives moments, small or large, to many metals that have no magnetic order."], "caution": "Some of these results are doubtful; see the notes after them.", "values": {"magnetic_order": "antiferromagnetic", "kind_of_order_is_decided_in_this_method": false, "net_moment_μB_per_formula_unit": 0.0, "site_moments_μB": {"Fe": [1.13, -1.13], "Co": [1.33, -1.33]}, "with_spin_orbit": {"sizes_of_spin_moments_μB": {"Fe": 1.17, "Co": 1.31}}, "without_it_on_the_same_k_points": {"sizes_of_spin_moments_μB": {"Fe": 1.17, "Co": 1.32}}, "list_of_orders": [{"order": "parallel spins", "energy_meV_per_magnetic_atom": 0}, {"order": "the ground state's order (spins opposed in half of the Fe–Fe pairs at 3.14 Å, none of the Co–Fe pairs at 3.16 Å and none of the Fe–Fe pairs at 3.18 Å)", "energy_meV_per_magnetic_atom": 1.0}, {"order": "spins opposed in 1/4 of the Fe–Fe pairs at 3.14 Å, none of the Co–Fe pairs at 3.16 Å and none of the Fe–Fe pairs at 3.18 Å", "energy_meV_per_magnetic_atom": 6.2}, {"order": "Co opposed to Fe (spins opposed in none of the Fe–Fe pairs at 3.14 Å, all of the Co–Fe pairs at 3.16 Å and none of the Fe–Fe pairs at 3.18 Å)", "energy_meV_per_magnetic_atom": 36}, {"order": "spins opposed in all of the Fe–Fe pairs at 3.14 Å, none of the Co–Fe pairs at 3.16 Å and none of the Fe–Fe pairs at 3.18 Å (0.7 μB on Fe)", "energy_meV_per_magnetic_atom": 44}]}, "structure": {"cell": {"a": 3.139, "c": 9.497}, "sites": [["Hf", "1a", 0, 0, 0], ["Hf", "2g", 0, 0, 0.3302], ["Fe", "2h", 0.5, 0.5, 0.167], ["Co", "1d", 0.5, 0.5, 0.5]], "relaxed_in": "r²SCAN", "starting_structure": "a calculated one from the Alexandria database"}, "ground_state": {"method": "r²SCAN", "program": "dft", "energy_above_hull_meV_per_atom": 46}, "notes_on_the_results": {"notes": ["By their coarse meshes of k-points, the list's energies can be several meV off.", "The magnetic order is undecided, since the lowest states are too close to rank with confidence. One of them has a net moment of 1.3 μB per formula unit, and the values are for another. Spins are opposed in half of the Co–Co pairs at 3.14 Å and in half of the Fe–Fe pairs at 3.14 Å. The spins form alternating (100) layers, 3.1 Å apart.", "This is the lowest state found from 18 collinear starts. The list's distances and energies, per Fe or Co atom, are from rougher runs with fewer k-points, on the structure relaxed from parallel spins. With the two compared states relaxed and with the full k-points, this state lies 1.5 meV per Fe or Co atom below parallel spins. The list leaves out further states, from +15.2 up.", "In its magnetic order, a distortion strains the crystal by up to 0.9%, which is averaged out in the structure that is given."]}}